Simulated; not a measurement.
{"step": "Rh(hfac)(CO)2* → Rh(CF3C(O)CC(CF3)O)(CO)2* + H*", "covered_by": "Al*, 18 in the cell, or 11.4 a nm²", "abbreviations": {"hfac": "hexafluoroacetylacetonate, C5HO2F6"}, "face": "Rh(111)", "about": "Part of a network of reactions for the thermal atomic layer deposition of Rh on itself. The slab was cut from the crystal at rev-vdW-DF2's lattice (a = 3.811 Å), and is 6.6 Å thick, with its lowest 50% of atoms held. In rev-vdW-DF2's tests of this slab with Cl, CO and an adatom, a finer k-mesh than the energies' moved an energy of adsorption by up to 0.01 eV (0.6%), a wider cell (where the site was the same) by 0.04 eV (2.1%), and more held layers by 0.06 eV (3.0%), where the percentages are of those energies' mean size. The clean slab has no moment in rev-vdW-DF2, but r²SCAN+rVV10 has a magnetic state that is 3 meV an atom lower, which isn't used.", "method": "Plane-wave PAW DFT in our DFT code. rev-vdW-DF2 made the structures and vibrations, from starts that learned potentials proposed, and r²SCAN+rVV10, optB88-vdW and RPBE are single points on those structures. optB88-vdW is close kin to rev-vdW-DF2, so their agreement shows little. RPBE has no dispersion, so it binds large fragments too weakly, to the slab and to each other. A star marks what is adsorbed. Energies are electronic, with no zero-point energy unless they say so. PET-MAD ran with D3 dispersion. The slab is Rh100, with its lowest 50 atoms held, in a cell of 1.57 nm² by 25 Å, with a dipole correction. Its k-mesh is 2×2 shifted for structures and 3×3 for energies, which are extrapolated from a Gaussian smearing of 0.2 eV. Each energy had a search for lower electronic states. rev-vdW-DF2's also tested for a magnet, and the other methods have spin only where it found one. In a bond or a structure the slab's atoms are marked (s) and the layer's (l), and z is from the slab's highest atom under the layer alone. Atoms count as bonded within 1.22 times the sum of their covalent radii plus 0.1 Å, and hollows of different stacking aren't told apart. Wavenumbers are with the slab held still, so by the reduced mass the stretch of a bond to one of its atoms is too low, by up to about half where that atom is much the lighter. The layer is held still too, so the stretch of a heavy atom's bond to one of its light atoms can be several times too low. The layer serves as the surface. Its atoms stay near their places in the lowest arrangement found in which all touch the slab, and none of the slab's moves by over about 1.8 Å. Each energy is taken against that layer alone. Whatever the equation names is added to the whole layer. Whether such a layer would form, or last at a process's temperature, isn't tested here. Each reactant and product is at its lowest found, in a cell of its own with the whole layer.", "the_layer_alone_in_rev-vdW-DF2": {"copies_by_their_bonds": {"Al to 3 Rh": 18}, "contacts_of_bonding_length_between_copies": {"Al–Al": 33}}, "search": "The learned potential PET-MAD began 18 scans and 40 guesses with the bonds half made, and refined the lowest. DFT tried 1 of its lowest paths, and a lower one may exist. Moves between sites are taken to be faster than the step.", "known_errors": ["Against 15 barriers of small molecules on Ru, Rh, Ir and NiAl, derived from measurements (three are those of functionals that match molecular beams, one of them RPBE), the mean absolute error was 0.41 eV (46% of the mean size) in rev-vdW-DF2, 0.50 (55%) in r²SCAN+rVV10, 0.35 (39%) in optB88-vdW and 0.16 (18%) in RPBE. On average rev-vdW-DF2 put the 7 from the gas 0.56 eV (77%) too low, the 5 splittings on the surface 0.29 eV (31%) too low and the 3 recombinations 0.28 eV (22%) too high. In rev-vdW-DF2, 29 differences between them of over 0.2 eV (0.87 on average) were 58% off, and 86% had the right sign. So rev-vdW-DF2 missed our pass mark (0.2 eV and 25%, with differences under 50% off and 85% right in sign). RPBE met it. Trends between faces are barely tested. No measured case had a halogen, a precursor or a large ligand, or was on Mo or a silicide.", "In all 26 whole reactions that were checked against tabulated enthalpies (of metal halides, carbonyls and RuO₄), all four methods put the way from the gaseous precursor to the film too far uphill, by a mean 1.6 to 1.9 eV a molecule (47% to 57% of the mean size). Their spread doesn't show this error, and how it's shared among the steps is unknown.", "That check is of clean faces. Among spectators only two values were checked, water's binding among O on Ru and CO's barrier to burning among O on Rh (with 0.44 of a layer, against the measured 0.5), and the mean absolute error was 0.18 eV (20% of the mean size) in rev-vdW-DF2, 0.33 (37%) in r²SCAN+rVV10, 0.18 (21%) in optB88-vdW and 0.27 (30%) in RPBE. These are too few for a pass.", "A lower arrangement may exist. A fragment that is no step's reactant has seldom had such a start.", "Of 161 random states and tops on covered faces, a search twice as long from another seed found one lower by over 0.1 eV for 29 (18%), by 1.12 eV at most, and only a higher one for 25. It found one for 1 of the 2 that had none.", "In 14 random cases with no spin in the narrower cells, VASP's r²SCAN+rVV10 gave the saddles' heights over their two ends within 0.008 eV of this program's on average (1.0% of their mean size), and 0.04 eV at worst."], "outcome": "The top is a saddle that was converged on DFT's forces, with a negative curvature along its mode. DFT relaxations from its two sides gave the structures before and after it. Those could stop at 0.05 eV/Å, so either may be a shelf and no true minimum.", "top_above_the_reactants_eV": {"covered": {"rev-vdW-DF2": 2.22, "r²SCAN+rVV10": 2.28, "optB88-vdW": 2.32, "RPBE": 2.45, "range": "0.23 eV, 10% of their mean size (0.10 eV without RPBE)"}, "clean": {"rev-vdW-DF2": 1.36, "r²SCAN+rVV10": 1.48, "optB88-vdW": 1.49, "RPBE": 1.28}}, "top_above_the_free_molecule_eV": {"covered": {"rev-vdW-DF2": -3.15, "r²SCAN+rVV10": -3.78, "optB88-vdW": -3.28, "RPBE": -0.82, "range": "2.96 eV, 107% of their mean size (0.63 eV without RPBE)", "signs": "agree"}, "clean": {"rev-vdW-DF2": -2.02, "r²SCAN+rVV10": -2.78, "optB88-vdW": -1.92, "RPBE": 0.88}}, "rise_of_the_top_from_the_clean_face_eV": {"rev-vdW-DF2": -1.13, "r²SCAN+rVV10": -1.01, "optB88-vdW": -1.36, "RPBE": -1.7, "range": "0.69 eV, 53% of their mean size (0.35 eV without RPBE)", "signs": "agree"}, "rates": {"about": "By transition-state theory, at kT/h over the highest in free energy of the top and the two sides, with no tunnelling, diffusion or count of equivalent paths. Where two fragments meet, a constant is per site, and is to be multiplied by both coverages. The adsorbate's atoms vibrate harmonically on a rigid slab, with imaginary modes and those under 50 cm⁻¹ raised to that, which understates the entropy of what is loosely bound. They leave out the layer's own vibrations and the entropy of its arrangements. The products apart have no energy here, so no rise to them is counted.", "°C": [200, 300, 400], "forward": {"rev-vdW-DF2_zero_point_change_to_the_top_eV": -0.27, "rev-vdW-DF2_prefactor_over_the_top_at_300_°C_per_s": "2.2e+12", "log10_rate_constant_per_s": {"rev-vdW-DF2": [-8.6, -4.8, -2.2], "r²SCAN+rVV10": [-9.2, -5.3, -2.6], "optB88-vdW": [-9.6, -5.7, -2.9], "RPBE": [-11.0, -6.8, -3.9], "range": [2.4, 2.0, 1.7], "range_without_RPBE": [1.0, 0.9, 0.7]}}, "from_the_gas": {"about": "Of an ideal gas that is trapped at every collision, and then either leaves or takes this step, on 15 sites a nm².", "collisions_per_site_and_s_at_10_Pa": [4200.0, 3800.0, 3500.0], "log10_chance_per_collision": {"rev-vdW-DF2": [0.0, 0.0, 0.0], "r²SCAN+rVV10": [0.0, 0.0, 0.0], "optB88-vdW": [0.0, 0.0, 0.0], "RPBE": [0.0, 0.0, 0.0], "range": [0.0, 0.0, 0.0], "range_without_RPBE": [0.0, 0.0, 0.0]}}}, "in_rev-vdW-DF2": {"apart": {"Rh(hfac)(CO)2*": "Rh to 3 Al; O to 2 Al (×2)"}, "along_the_path": {"before": {"eV_against_the_top_on_the_structures_mesh": -1.99, "parting_C8–H9_Å": 1.1, "bonded": "Rh to 4 Al; O to 2 Al (×2); C to 1 Al (×2)"}, "top": {"eV_against_the_top_on_the_structures_mesh": 0.0, "parting_C8–H9_Å": 1.85, "bonded": "Rh to 4 Al; O to 2 Al (×2); C to 1 Al; C to 2 Al; H to 2 Al"}, "after": {"eV_against_the_top_on_the_structures_mesh": -0.45, "parting_C8–H9_Å": 2.84, "bonded": "Rh to 4 Al; O to 2 Al (×2); C to 1 Al (×2); C to 2 Al; H to 2 Al"}}, "at_the_top": {"bonds_to_the_slab_Å": {"Rh1–Al(l)": [2.55, 2.58, 2.7, 2.78], "O6–Al(l)": [1.83, 1.94], "C7–Al(l)": [2.15], "C8–Al(l)": [1.96, 2.47], "H9–Al(l)": [1.92, 1.97], "O11–Al(l)": [1.86, 1.87]}, "own_bonds_Å": {"Rh1–C2": 1.9, "C2–O3": 1.15, "Rh1–C4": 1.92, "C4–O5": 1.15, "O6–C7": 1.52, "C7–C8": 1.48, "Rh1–C10": 2.27, "C8–C10": 1.47, "C10–O11": 1.57, "C10–C12": 1.52, "C12–F13": 1.36, "C12–F14": 1.36, "C12–F15": 1.35, "C7–C16": 1.52, "C16–F17": 1.34, "C16–F18": 1.39, "C16–F19": 1.36}, "bader_charge_e": -5.5, "bader_charges_e": {"Rh1": -0.76, "C2": 0.89, "O3": -1.09, "C4": 0.9, "O5": -1.11, "O6": -1.37, "C7": -0.12, "C8": -0.78, "C10": 0.17, "O11": -1.37, "C12": 1.74, "F13": -0.63, "F14": -0.62, "F15": -0.63, "C16": 1.7, "F17": -0.62, "F18": -0.65, "F19": -0.64}, "work_function_eV": {"the_layer_alone": 4.57, "with_it": 5.28}, "wavenumbers_cm-1": "950i 44 47 55 60 62 69 74 82 97 108 118 139 145 157 183 192 222 232 278 303 319 351 366 402 412 424 429 450 461 473 483 495 505 509 533 578 597 617 665 672 700 723 794 820 834 908 973 1022 1067 1098 1108 1119 1204 1242 1971 1991", "structure_Å": "Rh1 0.00 0.00 3.32; C2 1.47 0.37 4.46; O3 2.28 0.53 5.27; C4 -1.53 0.66 4.28; O5 -2.32 1.11 4.99; O6 0.40 -5.10 3.13; C7 1.60 -4.25 3.53; C8 1.10 -2.86 3.42; H9 2.76 -2.10 3.13; C10 -0.09 -2.18 3.96; O11 -1.34 -2.70 3.18; C12 -0.49 -2.38 5.42; F13 -1.53 -1.59 5.81; F14 -0.89 -3.66 5.66; F15 0.56 -2.10 6.23; C16 2.17 -4.85 4.79; F17 1.36 -4.94 5.86; F18 2.59 -6.14 4.53; F19 3.27 -4.15 5.17; Al(l) 1.91 0.89 1.83; Al(l) 1.34 -1.79 1.80; Al(l) -2.02 -1.40 2.03; Al(l) -0.67 1.98 1.86; Al(l) 0.73 -6.33 1.82; Al(l) -0.60 -3.91 1.97; Al(l) 3.00 -4.47 1.91; Al(l) 4.28 -1.94 1.97"}}, "notes": ["Rh(hfac)(CO)2* is bound differently on the clean face (Rh to 3 Rh; C to 1 Rh (×5); O to 1 Rh), so the two faces' values are of unlike states.", "The two faces' tops are bound in unlike ways, so their difference includes a change of path."], "doubts": ["Some of these results are doubtful; see the notes after them."], "notes_on_the_results": {"doubts": ["Rh(hfac)(CO)2* moves an atom of the slab or the layer by 1.16 Å, so it doesn't simply lie on the face as that was cut.", "On PET-MAD 19 of 112 starts of Rh(hfac)(CO)2* broke up, so it may split as it lands. Its state is only the lowest that stayed whole.", "The top moves an atom of the slab or the layer by 1.43 Å, so it doesn't simply lie on the face as that was cut."]}, "run_times": ["a search for a fragment's layers with the learned potential PET-MAD (131 atoms): 1,475 s on 16 vCPUs (Intel Xeon).", "anneals by molecular dynamics, and relaxations with a learned potential, and not DFT (118 atoms): 59 s on one shared H100.", "relaxations with a learned potential, and not DFT (118 atoms): 1 s on one shared H100.", "rev-vdW-DF2 relaxation of a slab in our DFT code, 5 runs (118 atoms): 87 to 164 s each on 16 vCPUs (AMD EPYC, Intel Xeon).", "rev-vdW-DF2 single point on a slab in our DFT code, with a search for lower electronic states, 4 runs (118 to 137 atoms): 83 to 1,289 s each on 16 vCPUs (AMD EPYC, Intel Xeon).", "a search for a fragment's poses with the learned potential PET-MAD (137 atoms): 2,267 s on 16 vCPUs (AMD EPYC).", "a search for a step's saddles with the learned potential PET-MAD (137 atoms): 4,140 s on 16 vCPUs (Intel Xeon).", "rev-vdW-DF2 search for a saddle and its ends in our DFT code, with the learned potential PET-MAD choosing the steps (137 atoms): 1,638 s on 16 vCPUs (Intel Xeon).", "r²SCAN+rVV10 single point on a slab in our DFT code, with a search for lower electronic states, 2 runs (118 to 137 atoms): 342 to 386 s each on 16 vCPUs (AMD EPYC).", "optB88-vdW single point on a slab in our DFT code, with a search for lower electronic states, 2 runs (118 to 137 atoms): 90 to 400 s each on 16 vCPUs (AMD EPYC, Intel Xeon).", "RPBE single point on a slab in our DFT code, with a search for lower electronic states, 2 runs (118 to 137 atoms): 151 to 224 s each on 16 vCPUs (Intel Xeon).", "rev-vdW-DF2 force constants of an adsorbate by finite differences in our DFT code, 4 runs (137 atoms): 1,070 to 1,557 s each on 16 vCPUs (AMD EPYC, Intel Xeon)."]}